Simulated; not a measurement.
{"formula": "Hf3Ge2", "space_group": "P4/mbm", "property": "phonon-limited electrical resistivity", "method": {"name": "Harmonic phonons and their coupling to the electrons by linear response in PBEsol, with spin–orbit coupling, and then the Boltzmann equation, whose result our own script scales to the converged plasma energy", "program": "dft", "known_error": "In our tests on 16 heavy metals it gave 0.6 to 1.3 times the measured resistivities, and typically 0.85 times."}, "notes": ["The mesh of phonons stands for a supercell 12 Å wide. The electrons' smearing of 0.4 eV, with which the phonons were calculated, can hide a weak charge-density wave. For the sums over the Fermi surface, the phonons and their coupling were interpolated onto a much denser mesh.", "The resistivity that is given without an axis is the inverse of the conductivity's mean over directions, the mean free path is a mean too, and the plasma energy a root mean square.", "In our tests on 19 superconductors, which were without spin–orbit coupling, λ in PBEsol missed the value inferred from experiment by a factor of 1.4 on average.", "It's in PBEsol since we don't run r²SCAN's linear response with spin–orbit coupling."], "caution": "Some of these results are doubtful; see the notes after them.", "structure": {"cell": {"a": 7.115, "c": 3.703}, "sites": [["Hf", "2a", 0, 0, 0], ["Hf", "4h", 0.1698, 0.6698, 0.5], ["Ge", "4g", 0.3692, 0.8692, 0]], "relaxed_in": "r²SCAN", "starting_structure": "a calculated one from the Materials Project"}, "values": {"resistivity_300K_microohm_cm": 41, "resistivity_by_axis_300K_microohm_cm": {"a": 46, "c": 34}, "resistivity_rise_300K_percent_per_K": 0.35, "resistivity_77K_microohm_cm": 7.2, "resistivity_of_8nm_wire_along_best_of_three_axes_300K_microohm_cm": 45, "current_weighted_mean_free_path_300K_nm": 3.9, "drude_lifetime_300K_fs": 10, "electronic_thermal_conductivity_by_wiedemann_franz_300K_W_per_m_K": 18, "plasma_energy_eV": 3.4, "plasma_energy_by_axis_eV": {"a": 3.2, "c": 3.9}, "root_mean_square_fermi_speed_1e6_m_per_s": 0.34, "states_of_both_spins_at_fermi_level_per_eV_per_atom": 0.71, "electron_phonon_coupling_lambda": 0.39, "transport_electron_phonon_coupling": 0.43, "phonon_energy_below_which_half_of_the_transport_coupling_lies_meV": 13, "phonon_energy_below_which_half_of_the_resistivity_at_77K_lies_meV": 12}, "measured": ["Measured: resistivity 110 μΩ cm (polycrystal, 293 K, four-probe)."], "ground_state": {"method": "r²SCAN", "program": "dft", "energy_above_hull_meV_per_atom": 0, "magnetic_order": "none"}, "notes_on_the_results": {"notes": ["The values aren't for the structure given, but for the one to which it relaxes again in PBEsol without spin–orbit coupling, where its volume is 2.3% smaller.", "In μΩ cm, the resistivity is 1207 times the transport coupling, λ_tr, over the square of the plasma energy in eV, times 0.97 for how fully 300 K excites the phonons, and times 0.96 for the rest: the current favours the states that scatter least, and the bands change within kT of the Fermi level. The rise with temperature and the value at 77 K are by Ziman's formula, which at 77 K lay 10 to 80% above the full Boltzmann equation in our tests.", "The wire is a square one along c, the best of three directions at right angles, whose walls scatter every electron diffusely. Wires in other directions may differ: in our two tests on cubic metals, they gave up to 7% more in NiAl, and about twice as much in ReO₃.", "The mean free path isn't scaled to the converged plasma energy, and its convergence with the mesh for the Fermi surface wasn't checked. With an eighth of the points on the mesh for the Fermi surface, the resistivity comes out within 1%, and the wire's differs by 1%. The full mesh's density of states is within 3% of the converged one. The phonons' own mesh wasn't refined. At q = (0.5, 0, 0) and q = (0.5, 0, 0.5) in the reciprocal axes of the cell that is given, where a distortion would double the primitive cell, the phonons are merely interpolated, so an instability there could be missed."]}, "run_times": {"this_property": ["PBEsol single point, 2 runs (10 atoms): 10 s (48 k-points) and 21 s (450 k-points) on 4 vCPUs (AMD EPYC).", "PBEsol relaxation (10 atoms, 192 k-points, 6 steps): 27 s on 4 vCPUs (AMD EPYC).", "PBEsol+SOC DFPT electron–phonon coupling with its ground state, Boltzmann resistivity and Eliashberg equations (10 atoms, 216 k-points, 8-point q-mesh, 4,096-point fine k- and q-mesh): 3.9 h on 60 vCPUs (Intel Xeon).", "Together these used 235 vCPU-hours."]}}